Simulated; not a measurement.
{"formula": "HfZr2TiN", "space_group": "P4/mmm", "property": "Bader charges", "method": {"name": "r²SCAN, with Bader's analysis of the density", "program": "our DFT code", "known_error": "In our tests on over 100 crystals, our DFT code's and VASP's mean charges of an element differed by 0.01 e in the median, and by about 0.3 e at most, in perchlorates, where our DFT code's match a calculation with all the electrons."}, "notes": ["A Bader charge is not an oxidation state: in a salt it's usually smaller, and in an alloy it also counts how the atoms share the space.", "Our own script averages the atoms' charges, and gives any maximum of the density on a bond between two like atoms of a non-metal or metalloid to those atoms.", "Electrons between the atoms, as in an electride, count as an atom's unless the density has a maximum there.", "The values leave out spin–orbit coupling."], "structure": {"cell": {"a": 4.607, "c": 4.126}, "sites": [["Hf", "1a", 0, 0, 0], ["Zr", "2e", 0, 0.5, 0.5], ["Ti", "1c", 0.5, 0.5, 0], ["N", "1d", 0.5, 0.5, 0.5]], "relaxed_in": "r²SCAN", "starting_structure": "a calculated one from the Alexandria database"}, "values": {"mean_charges_e": {"Hf": -0.48, "Zr": 0.83, "Ti": 0.82, "N": -1.99}, "mean_basin_volumes_Å3": {"Hf": 25.4, "Zr": 17.8, "Ti": 14.2, "N": 12.3}}, "ground_state": {"method": "r²SCAN", "program": "our DFT code", "energy_above_hull_meV_per_atom": 93, "magnetic_order": "none"}, "run_times": {"this_property": ["Our DFT code, r²SCAN single point with Bader charges (5 atoms, 972 k-points): 22 s on 4 vCPUs (AMD EPYC)."]}}